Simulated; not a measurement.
{"formula": "KHgF", "space_group": "P4/nmm", "property": "orbital make-up of the electronic states", "method": {"name": "r²SCAN+rVV10, with Löwdin's projections of the states", "program": "our DFT code", "known_error": "In our tests on 61 crystals, our DFT code and VASP agreed within 0.05 eV on a centre and 1 point on a share nine times in ten, but another choice of orbitals often changes a share by 10 to 60% of itself, and typically moves a centre by 0.1 eV, or by 0.3 for an early metal's d and 0.7 for a metal's p."}, "notes": ["Our DFT code projects the states on free atoms' orbitals, made orthogonal by Löwdin's method, and our own script averages over energy, so counts and shares are approximate.", "A shell's centre is the mean energy of the middle 80% of its filled states, over all its element's atoms, and its marks are the means around their 10% and 90% points. Its count includes its share of the bonds, so a formally empty shell has one too.", "What a shell has below the lowest energy that is counted, as in the 2s bands of N, O and F, is left out, so its count can be short.", "Energies are from the valence-band top, and states are counted down to −12 eV, or −17 for K 3p and Hg 5d. A shell may have gaps between its marks, so its centre is a mean and needn't be a level. Weight in a distant band can pull a mark far out, and the centre too.", "The shares of the highest filled and the lowest empty state are means over any states that are degenerate with them. Those within 0.3 eV can differ, since a flatter band nearby can outweigh that state.", "These states are calculated without spin–orbit coupling, which would split Hg 5d.", "The remaining notes are on the crystal's structure and ground state.", "The gap in r²SCAN+rVV10 is typically 20 to 30% too narrow, by our tests.", "With spin–orbit coupling a gap in r²SCAN+rVV10 is usually too narrow, so it needn't be nearer the real one than the gap without."], "caution": "Some of these results are doubtful; see the notes after them.", "structure": {"origin_choice": 2, "cell": {"a": 3.655, "c": 10.344}, "sites": [["K", "2c", 0.25, 0.25, 0.132], ["Hg", "2c", 0.25, 0.25, 0.5962], ["F", "2c", 0.25, 0.25, 0.8797]], "relaxed_in": "r²SCAN+rVV10", "starting_structure": "a calculated one from the Alexandria database"}, "values": {"filled_shells": {"K 3p": {"electrons_per_atom": 6.0, "centre_eV": -11.94, "lower_mark_eV": -12.1, "upper_mark_eV": -11.7}, "Hg 5d": {"electrons_per_atom": 10.0, "centre_eV": -5.73, "lower_mark_eV": -6.2, "upper_mark_eV": -5.3}, "F 2p": {"electrons_per_atom": 5.8, "centre_eV": -2.58, "lower_mark_eV": -2.9, "upper_mark_eV": -2.2}}, "shares_within_0.3_eV_of_the_valence_band_top_percent": {"F 2p": 7, "Hg 5d": 3, "the rest": 90}, "shares_within_0.3_eV_of_the_conduction_band_bottom_percent": {"F 2p": 3, "the rest": 97}, "shares_of_the_highest_filled_state_percent": {"F 2p": 6, "Hg 5d": 3, "the rest": 92}, "shares_of_the_lowest_empty_state_percent": {"F 2p": 2, "the rest": 97}}, "ground_state": {"method": "r²SCAN+rVV10", "program": "our DFT code", "energy_above_hull_meV_per_atom": 107, "magnetic_order": "none"}, "notes_on_the_results": {"notes": ["The highest energy at which K 3p holds most of the states is −11.69 eV, and the next band begins 5.25 eV above that.", "The rest of the states lies in shells that aren't named, such as most elements' outer s, or in no orbital, as between the atoms. At the valence-band top and conduction-band bottom it is so large that the named shells are a poor description. Most metals' empty p shells aren't projected on, so their neighbours' counts and shares take in part of that weight.", "The remaining notes are on the crystal's structure and ground state.", "The crystal's strongest bonds, judged by their lengths, formed layers before its relaxation, and now form a three-dimensional network."]}, "run_times": {"this_property": ["Our DFT code, r²SCAN+rVV10 single point with density of states (6 atoms, 147 k-points, 1,350-point k-mesh for the density of states): 24 s on 16 vCPUs (Intel Xeon)."]}}